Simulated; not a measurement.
{"formula": "LaAu6Al3", "space_group": "P1", "property": "orbital make-up of the electronic states", "method": {"name": "r²SCAN, with Löwdin's projections of the states", "program": "our DFT code", "known_error": "In our tests on 61 crystals, our DFT code and VASP agreed within 0.05 eV on a centre and 1 point on a share nine times in ten, but another choice of orbitals often changes a share by 10 to 60% of itself, and typically moves a centre by 0.1 eV, or by 0.3 for an early metal's d and 0.7 for a metal's p."}, "notes": ["Our DFT code projects the states on free atoms' orbitals, made orthogonal by Löwdin's method, and our own script averages over energy, so counts and shares are approximate.", "A shell's centre is the mean energy of the middle 80% of its filled states, over all its element's atoms, and its marks are the means around their 10% and 90% points. Its count includes its share of the bonds, so a formally empty shell has one too.", "Energies are from the Fermi level, and states are counted down to −12 eV, or −17 for La 5d and Al 3p. A shell may have gaps between its marks, so its centre is a mean and needn't be a level. Weight in a distant band can pull a mark far out, and the centre too.", "Densities of states are of both spins, and are converged to about 5%, except beside narrow peaks and in dips. Those at the Fermi level are averaged over about 0.1 eV, so beside a steep edge they take in its tail.", "The rest of the states lies in shells that aren't named, such as most elements' outer s, or in no orbital, as between the atoms. Most metals' empty p shells aren't projected on, so their neighbours' counts and shares take in part of that weight.", "The d shell of La is wide enough to take in part of the neighbours' states, so its weight in the filled states and at the Fermi level can be too high.", "The f shell of La is empty in the free atom, so its count is mixed in from other states, and its weight in the filled states and at the Fermi level depends much on the projection.", "These states are calculated without spin–orbit coupling, which would split Au 5d."], "structure": {"cell": {"a": 5.222, "b": 6.029, "c": 7.057, "alpha": 66.91, "beta": 77.78, "gamma": 74.6}, "sites": [["La", "1a", 0, 0, 0], ["Au", "1a", 0.0366, 0.0128, 0.4907], ["Au", "1a", 0.1577, 0.5462, 0.8399], ["Au", "1a", 0.5342, 0.1426, 0.7411], ["Au", "1a", 0.5761, 0.9848, 0.3748], ["Au", "1a", 0.7303, 0.4768, 0.1794], ["Au", "1a", 0.9196, 0.4979, 0.5273], ["Al", "1a", 0.2599, 0.3825, 0.2135], ["Al", "1a", 0.3901, 0.6056, 0.4624], ["Al", "1a", 0.6111, 0.678, 0.8087]], "relaxed_in": "r²SCAN", "starting_structure": "a calculated one from the Alexandria database"}, "values": {"filled_shells": {"La 5d": {"electrons_per_atom": 2.1, "centre_eV": -2.87, "lower_mark_eV": -6.6, "upper_mark_eV": -0.3}, "La 4f": {"electrons_per_atom": 0.2, "centre_eV": -2.48, "lower_mark_eV": -5.8, "upper_mark_eV": -0.2}, "Au 5d": {"electrons_per_atom": 9.6, "centre_eV": -5.11, "lower_mark_eV": -6.7, "upper_mark_eV": -3.5}, "Al 3p": {"electrons_per_atom": 2.4, "centre_eV": -3.9, "lower_mark_eV": -7.7, "upper_mark_eV": -0.6}}, "states_at_the_fermi_level_per_eV_per_atom": 0.3, "mean_states_per_eV_per_atom_in_ranges_from_the_fermi_level": {"−1.5 to 0 eV": 0.35, "−0.3 to 0 eV": 0.34, "0 to 0.3 eV": 0.28, "0 to 1.5 eV": 0.33}, "shares_at_the_fermi_level_percent": {"Al 3p": 31, "La 5d": 21, "Au 5d": 12, "La 4f": 3, "the rest": 33}, "states_at_the_fermi_level_per_eV_per_atom_of_its_element": {"La 5d": 0.65, "La 4f": 0.083, "Au 5d": 0.062, "Al 3p": 0.31}}, "ground_state": {"method": "r²SCAN", "program": "our DFT code", "energy_above_hull_meV_per_atom": 46, "magnetic_order": "none"}, "notes_on_the_results": {"notes": ["Within 1.5 eV of the Fermi level the density of states, per eV and atom and averaged over about 0.1 eV, is highest (0.56) at the upper end of that range. Within 1.5 eV of the Fermi level it is lowest (0.27) at +0.25 eV."]}, "run_times": {"this_property": ["Our DFT code, r²SCAN single point with density of states (10 atoms, 294 k-points, 1,560-point k-mesh for the density of states): 80 s on 16 vCPUs (AMD EPYC)."]}}